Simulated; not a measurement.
{"material": "amorphous SiO₂/largely crystalline HfO₂ with an oxide layer of 50% La and 50% U", "family": "dipole layers between amorphous silica and largely crystalline hafnia", "design": {"dopant": "U", "codopant": "La", "share": 50}, "added_cations_1e14_per_cm2": {"La": 3.63, "U": 3.63}, "method": "Learned potentials made this structure. NEP89 quenched the two films, and PET-MAD relaxed them, and then, with every mass set to 25 u, melted the middle of the stack at 5000 K, held it at 3200 K for 4.5 ps, cooled it to 1400 K in 9 ps and then to 100 K, and relaxed it. r²SCAN at 500 eV (PAW, Γ point, dipole correction) then relaxed it for up to 12 steps, towards 0.12 eV/Å. Atoms tagged 0 stayed where the potentials put them, and those tagged 2 moved as one body. The undoped stacks' and crystalline oxides' values were calculated beforehand in the DFT code, with the same PAW files. A threshold shift is the vacuum step of a blank, which is the same stack with a layer of HfO₂, less this stack's.", "check_against_measurements": "This method missed its check: for six elements, differences between mean shifts were 0.32 V off, where 0.25 was allowed and predicting no change gives 0.44. That supports a large change's direction, and not its size. The other quantities are unchecked. No measured shift was compared for U.", "limits": "There is no silicon channel, gate metal or fixed charge, and the layer was put at the interface by hand. The potentials have no explicit long-range electrostatics. PET-MAD's energies favour large dipoles more than r²SCAN's do, so it probably exaggerates differences between layers. The slab's free faces can set its gap. The melt's height is fixed by an assumed volume for each oxide, which the added thickness mostly repeats.", "note": "This is one small glass. Its step scatters from glass to glass by 0.6 to 1.2 V, depending on the layer, so only the mean of many is a prediction. A state's shares are as the DFT code divides it among the atoms, and another division would give other shares.", "zero_of_the_shifts": "The blank only adds HfO₂ to HfO₂, which should shift nothing, yet its vacuum step lies 0.26 ± 0.05 V from that of the stack with no layer, for an unknown cause. So the zero of these shifts is unsure by about that much, and those from the blank were mostly more negative than the measured ones.", "threshold_shift_of_all_cells_V": {"mean": -0.339, "standard_error": 0.064, "cells": 125, "mean_from_the_stack_with_no_layer": -0.081}, "r2SCAN": {"vacuum_step_hafnia_less_silica_eV": -0.035, "slab_gap_eV": 1.288, "highest_filled_state_shares": {"O": 0.94, "Si": 0.0, "Hf": 0.03, "U": 0.02, "La": 0.01}, "lowest_empty_state_shares": {"O": 0.12, "Si": 0.0, "Hf": 0.0, "U": 0.88, "La": 0.0}, "threshold_shift_V": -1.36, "largest_force_left_eV_per_angstrom": 1.1, "dopants": {"La": {"effective_coordination_number": 6.44, "oxygen_bond_angstrom": 2.447, "share_of_its_oxygens_on_Si": 0.31, "share_of_its_oxygens_on_Hf": 0.58}, "U": {"effective_coordination_number": 4.29, "oxygen_bond_angstrom": 1.994, "share_of_its_oxygens_on_Si": 0.16, "share_of_its_oxygens_on_Hf": 0.63}}, "Si_O_Si_bridges": 43, "oxygens_on_one_Si": 10, "O_O_bonds": 0}, "structure_from_the_learned_potentials": {"cell_angstrom": [10.5, 10.5, 30.0], "elements": "O O Si O Si O O O O O Si Si O O O O O O O Si O O Si O O O O O Si O O O O Si O Si O Si O O Si O O O Si O O O Si O Si Si Si Si Si O O O O O O O O O Si Si Si Si O Si O Si O O O Hf O O O O O O O Hf Hf O O O O O Hf Hf O O O O O O Hf Hf O O Hf O Hf O O Hf Hf O Hf Hf O O Hf O Hf O O Hf O O O O O O Hf O Hf O O Hf O O O Hf O Hf Hf O O Hf Hf O U O La O U U O O O O O O La O O La U O O O O O O O La O", "tags": "11101100100001111100010011001010101110101001101101000000001100000111111121221212111222211121221111211111122112211222122221212222112211121122211211111111111111111111111111", "positions_angstrom": [[2.327, 3.614, 12.332], [10.217, 4.47, 9.637], [2.073, 0.651, 9.618], [2.556, 7.418, 8.824], [3.489, 2.949, 13.367], [5.81, 7.031, 14.817], [2.048, 0.667, 7.997], [3.734, 3.728, 6.064], [1.77, 9.548, 9.958], [0.396, 8.59, 7.78], [4.088, 7.032, 8.474], [5.14, 9.681, 6.945], [4.251, 5.845, 7.386], [2.666, 1.741, 14.049], [3.569, 1.095, 10.097], [9.889, 3.571, 12.166], [0.314, 7.529, 10.25], [0.787, 5.61, 11.807], [7.866, 5.01, 7.675], [4.957, 4.532, 6.748], [5.914, 10.472, 8.146], [8.191, 0.05, 9.385], [1.022, 4.642, 8.637], [4.654, 8.32, 7.684], [5.09, 0.109, 11.991], [6.466, 8.963, 10.392], [7.579, 8.41, 7.975], [7.849, 2.363, 8.414], [8.549, 2.701, 12.543], [9.134, 9.117, 5.903], [8.746, 4.005, 15.138], [1.551, 3.405, 7.725], [7.029, 4.284, 10.045], [1.189, 8.236, 9.128], [7.296, 3.753, 12.638], [9.976, 4.88, 11.195], [4.627, 8.114, 11.985], [7.139, 3.821, 8.494], [3.31, 6.0, 11.856], [9.204, 5.132, 5.532], [2.214, 4.92, 11.403], [6.347, 9.361, 5.869], [3.873, 10.435, 6.272], [2.222, 4.789, 9.775], [5.854, 9.207, 11.899], [7.524, 7.031, 5.788], [5.969, 5.828, 12.007], [8.456, 1.835, 11.176], [2.306, 0.413, 6.414], [1.032, 1.502, 10.455], [7.704, 5.474, 6.126], [7.001, 9.549, 8.97], [0.225, 5.644, 5.919], [2.143, 3.384, 6.184], [7.676, 8.526, 6.35], [5.615, 3.677, 7.965], [6.231, 4.824, 5.719], [2.024, 1.841, 5.68], [4.886, 6.6, 9.794], [6.114, 1.687, 10.209], [0.423, 7.21, 5.463], [0.58, 5.734, 7.513], [1.295, 9.807, 5.748], [1.266, 4.502, 5.355], [0.193, 8.676, 6.188], [4.711, 6.64, 11.395], [7.188, 4.934, 11.49], [7.674, 1.509, 9.81], [8.615, 5.72, 11.463], [4.798, 1.394, 11.092], [4.576, 2.572, 12.184], [9.496, 9.684, 16.837], [9.226, 6.944, 22.811], [1.047, 7.391, 14.017], [7.476, 9.696, 24.584], [5.729, 8.408, 24.205], [3.894, 0.511, 21.068], [2.23, 4.424, 22.621], [2.361, 5.706, 18.899], [3.98, 2.014, 24.643], [7.667, 5.805, 16.782], [9.648, 10.412, 18.378], [1.913, 0.462, 18.684], [9.232, 3.165, 24.209], [0.478, 0.58, 23.11], [5.734, 4.416, 22.624], [0.482, 2.014, 24.638], [2.116, 9.753, 12.864], [3.401, 8.743, 15.883], [4.077, 8.847, 19.826], [9.227, 8.408, 24.203], [1.583, 7.682, 16.02], [3.973, 9.698, 24.579], [7.477, 7.256, 24.631], [9.832, 2.563, 20.143], [0.282, 1.45, 16.456], [5.959, 6.257, 19.116], [9.231, 7.729, 19.712], [7.478, 5.825, 23.104], [5.756, 4.826, 20.464], [8.827, 8.267, 17.153], [7.571, 5.551, 21.086], [7.609, 7.221, 18.361], [6.856, 2.594, 16.526], [2.332, 9.834, 20.28], [3.975, 7.258, 24.63], [3.978, 4.453, 24.576], [0.61, 6.844, 19.11], [0.319, 1.837, 18.557], [0.474, 9.699, 24.575], [3.976, 5.827, 23.104], [9.474, 4.935, 16.783], [9.376, 3.108, 17.595], [7.482, 2.012, 24.645], [3.978, 0.58, 23.117], [0.48, 4.455, 24.572], [9.091, 4.325, 20.406], [5.732, 9.666, 22.626], [2.229, 6.946, 22.806], [5.732, 3.162, 24.211], [2.231, 1.694, 22.822], [9.278, 5.537, 18.798], [5.728, 6.94, 22.814], [0.926, 8.364, 20.44], [2.225, 9.67, 22.621], [9.23, 4.419, 22.621], [2.231, 3.166, 24.207], [5.731, 1.691, 22.829], [5.641, 10.095, 20.35], [8.416, 0.057, 16.01], [9.229, 1.694, 22.825], [7.48, 0.577, 23.118], [0.499, 5.359, 20.796], [4.845, 4.573, 17.166], [5.372, 0.08, 15.445], [2.227, 8.41, 24.2], [1.704, 3.252, 18.792], [2.486, 4.35, 20.329], [0.477, 5.829, 23.099], [7.482, 4.452, 24.579], [9.222, 9.669, 22.624], [5.658, 2.605, 18.194], [8.809, 2.037, 15.906], [0.478, 7.259, 24.626], [5.746, 8.834, 15.227], [7.602, 0.385, 21.011], [2.518, 0.433, 16.268], [0.34, 0.284, 20.942], [1.019, 8.296, 12.251], [2.966, 4.163, 16.699], [3.767, 2.281, 17.051], [10.124, 9.592, 12.269], [7.123, 8.824, 19.692], [8.931, 1.758, 13.76], [1.849, 8.12, 18.044], [2.954, 6.123, 16.165], [0.746, 1.252, 12.682], [0.418, 9.386, 16.06], [6.998, 3.508, 19.499], [6.418, 4.608, 15.216], [9.188, 9.618, 20.385], [0.334, 6.397, 16.967], [1.221, 3.99, 16.055], [4.32, 3.514, 19.674], [6.077, 8.217, 17.201], [5.665, 0.785, 18.817], [4.11, 3.922, 14.476], [6.722, 9.046, 13.214], [4.102, 7.274, 18.143], [3.938, 5.656, 21.038]]}, "structure_after_r2SCAN": {"cell_angstrom": [10.5, 10.5, 30.0], "elements": "O O Si O Si O O O O O Si Si O O O O O O O Si O O Si O O O O O Si O O O O Si O Si O Si O O Si O O O Si O O O Si O Si Si Si Si Si O O O O O O O O O Si Si Si Si O Si O Si O O O Hf O O O O O O O Hf Hf O O O O O Hf Hf O O O O O O Hf Hf O O Hf O Hf O O Hf Hf O Hf Hf O O Hf O Hf O O Hf O O O O O O Hf O Hf O O Hf O O O Hf O Hf Hf O O Hf Hf O U O La O U U O O O O O O La O O La U O O O O O O O La O", "tags": "11101100100001111100010011001010101110101001101101000000001100000111111121221212111222211121221111211111122112211222122221212222112211121122211211111111111111111111111111", "positions_angstrom": [[2.336, 3.644, 12.272], [10.216, 4.457, 9.62], [2.148, 0.615, 9.614], [2.556, 7.418, 8.824], [3.592, 2.977, 13.145], [6.081, 6.961, 14.98], [2.048, 0.667, 7.997], [3.734, 3.728, 6.064], [1.767, 9.541, 9.968], [0.396, 8.59, 7.78], [4.088, 7.032, 8.474], [5.14, 9.681, 6.945], [4.251, 5.845, 7.386], [2.856, 1.715, 13.81], [3.694, 0.914, 10.021], [9.925, 3.624, 12.164], [0.297, 7.564, 10.268], [0.801, 5.641, 11.759], [7.866, 5.01, 7.675], [4.957, 4.532, 6.748], [5.914, 10.472, 8.146], [8.238, 0.013, 9.352], [1.022, 4.642, 8.637], [4.654, 8.32, 7.684], [5.175, 0.132, 12.045], [6.465, 8.98, 10.388], [7.579, 8.41, 7.975], [7.849, 2.363, 8.414], [8.59, 2.718, 12.449], [9.134, 9.117, 5.903], [8.949, 3.805, 14.828], [1.551, 3.405, 7.725], [6.994, 4.324, 10.018], [1.189, 8.236, 9.128], [7.314, 3.74, 12.554], [9.995, 4.91, 11.165], [4.643, 8.139, 11.991], [7.139, 3.821, 8.494], [3.367, 5.981, 11.829], [9.204, 5.132, 5.532], [2.228, 4.972, 11.365], [6.347, 9.361, 5.869], [3.873, 10.435, 6.272], [2.231, 4.834, 9.741], [5.892, 9.2, 11.91], [7.524, 7.031, 5.788], [6.014, 5.87, 12.001], [8.591, 1.952, 11.027], [2.306, 0.413, 6.414], [1.2, 1.563, 10.454], [7.704, 5.474, 6.126], [7.001, 9.549, 8.97], [0.225, 5.644, 5.919], [2.143, 3.384, 6.184], [7.676, 8.526, 6.35], [5.615, 3.677, 7.965], [6.231, 4.824, 5.719], [2.024, 1.841, 5.68], [4.913, 6.63, 9.787], [6.209, 1.6, 10.191], [0.423, 7.21, 5.463], [0.58, 5.734, 7.513], [1.295, 9.807, 5.748], [1.266, 4.502, 5.355], [0.193, 8.676, 6.188], [4.739, 6.669, 11.39], [7.201, 4.961, 11.449], [7.754, 1.481, 9.766], [8.63, 5.745, 11.421], [4.873, 1.329, 11.026], [4.611, 2.636, 11.92], [9.452, 9.461, 16.353], [9.429, 6.675, 22.301], [1.337, 7.296, 13.75], [7.679, 9.428, 24.075], [5.932, 8.139, 23.695], [4.096, 0.165, 20.536], [2.434, 4.155, 22.112], [2.521, 5.353, 18.412], [4.183, 1.745, 24.134], [7.959, 5.58, 16.467], [9.598, 10.242, 17.857], [2.089, 0.136, 18.213], [9.436, 2.896, 23.699], [0.681, 0.311, 22.601], [5.937, 4.147, 22.115], [0.685, 1.745, 24.128], [1.841, 9.821, 13.132], [3.635, 8.563, 15.726], [4.274, 8.409, 19.523], [9.43, 8.14, 23.694], [1.798, 7.568, 15.839], [4.176, 9.429, 24.069], [7.68, 6.988, 24.122], [10.191, 2.293, 19.774], [0.434, 1.255, 15.981], [6.239, 5.955, 18.646], [9.623, 7.759, 18.577], [7.681, 5.556, 22.595], [5.972, 4.546, 20.014], [8.503, 8.141, 16.33], [7.777, 5.315, 20.591], [7.817, 6.996, 17.933], [6.99, 2.44, 16.215], [2.483, 9.401, 19.755], [4.178, 6.99, 24.121], [4.181, 4.185, 24.067], [0.791, 6.537, 18.82], [0.531, 1.52, 18.154], [0.677, 9.43, 24.066], [4.18, 5.558, 22.595], [9.777, 4.702, 16.44], [9.577, 2.905, 17.307], [7.685, 1.743, 24.136], [4.182, 0.311, 22.607], [0.683, 4.186, 24.063], [9.214, 3.962, 19.929], [5.935, 9.398, 22.117], [2.432, 6.678, 22.297], [5.936, 2.893, 23.702], [2.434, 1.425, 22.313], [9.518, 5.308, 18.466], [5.931, 6.672, 22.305], [0.911, 8.045, 20.214], [2.429, 9.401, 22.111], [9.433, 4.15, 22.112], [2.434, 2.897, 23.697], [5.934, 1.422, 22.32], [5.792, 9.698, 19.911], [8.468, -0.089, 15.487], [9.432, 1.426, 22.315], [7.683, 0.308, 22.608], [0.731, 5.09, 20.371], [4.942, 4.405, 16.895], [5.528, 0.016, 15.32], [2.43, 8.142, 23.691], [1.937, 2.936, 18.31], [2.675, 4.028, 19.896], [0.68, 5.56, 22.59], [7.686, 4.184, 24.07], [9.425, 9.401, 22.115], [5.772, 2.266, 17.85], [8.908, 1.874, 15.637], [0.682, 6.99, 24.117], [6.18, 8.809, 15.282], [7.82, 0.12, 20.485], [2.788, 0.245, 15.829], [0.522, -0.016, 20.357], [0.808, 8.406, 12.296], [3.071, 3.976, 16.376], [3.97, 2.086, 16.664], [10.109, 9.742, 12.004], [7.527, 8.334, 19.68], [8.948, 1.619, 13.527], [2.09, 7.932, 17.904], [3.041, 5.934, 15.815], [0.794, 1.384, 12.656], [0.426, 9.077, 15.762], [7.221, 3.18, 19.128], [6.573, 4.504, 15.009], [9.355, 9.338, 19.922], [0.482, 6.304, 16.656], [1.307, 3.88, 15.673], [4.525, 3.168, 19.312], [6.2, 8.286, 17.337], [5.913, 0.437, 18.404], [4.252, 3.91, 14.247], [6.84, 8.956, 13.149], [4.324, 6.896, 17.78], [4.128, 5.386, 20.501]]}, "run_times": ["melt and quench of 2 cells with the learned potential PET-MAD, 64 runs (170 atoms): 2,102 to 7,234 s each on 4 vCPUs (AMD EPYC, Intel Xeon).", "r²SCAN relaxation, 128 runs (170 atoms): 391 to 4,549 s each on 16 vCPUs (AMD EPYC, Intel Xeon).", "HSE06 single point, 4 runs (170 atoms): 601 to 2,364 s each on 16 vCPUs (AMD EPYC, Intel Xeon)."]}